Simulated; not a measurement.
{"formula": "MoNi2", "space_group": "Cmcm", "property": "relaxed structure and formation energy", "method": {"name": "r²SCAN", "program": "dft", "known_error": "On alloys and other crystals with few anions or none in our tests, it missed measured formation enthalpies by 0.05 eV per atom and volumes by 1.5% on average. Its competing phases and elements may have used any of our builds. Put on one zero, their energies agreed within 0.13 meV per atom in nine of ten, but about one magnetic run in fifty ended in another state."}, "notes": ["A learned potential took the relaxation's first steps, and DFT finished it. No distortion of lower symmetry was looked for, except any that an order of spins or orbitals brings, so the crystal may be unstable against one.", "The hull is built from a list of measured and predicted phases of these elements, in the same method. Most of those were relaxed by a learned potential and then loosely by DFT, which in a few left the potential's cell as it was.", "In our tests the cohesive energies of 22 transition metals missed by 0.4 eV per atom on average, and a compound carries its elements' errors in proportion.", "The states at the Fermi level are averaged over about 0.1 eV.", "The formation energy is relative to bcc Mo and ferromagnetic fcc Ni."], "values": {"formation_energy_eV_per_atom": -0.046, "energy_above_hull_meV_per_atom": 2, "cohesive_energy_eV_per_atom": 5.03, "band_gap_eV": 0.0, "states_at_fermi_level_per_eV_per_atom": 0.49, "unenhanced_sommerfeld_coefficient_mJ_per_K2_per_mol_of_atoms": 1.16, "density_g_per_cm3": 9.83, "volume_Å3_per_atom": 12.01, "magnetic_order": "none", "dimensions_of_bonding": 3, "is_polar": false, "nearest_neighbours_Å": {"Mo–Ni": 2.52, "Ni–Ni": 2.52}, "neighbours": {"Mo": "10 Ni (4 at 2.52, 4 at 2.55 and 2 at 2.68 Å) and 2 Mo at 2.70 Å [anticuboctahedron]", "Ni": "7 Ni at 2.52 to 2.65 Å and 5 Mo (2 at 2.52, 2 at 2.55 and 1 at 2.68 Å) [anticuboctahedron]"}, "lowest_mixture_of_other_formulas": [{"formula": "MoNi3", "space_group": "Pmmn", "share_of_atoms": 0.889, "formation_energy_eV_per_atom": -0.054, "structure_is_from": "the Materials Project"}, {"formula": "Mo", "share_of_atoms": 0.111}], "energy_above_that_mixture_meV_per_atom": 2}, "structure": {"cell": {"a": 7.68, "b": 4.483, "c": 4.187}, "sites": [["Mo", "4c", 0, 0.1905, 0.25], ["Ni", "8g", 0.1722, 0.6694, 0.25]], "relaxed_in": "r²SCAN", "before_relaxation": {"source": "a calculated one from the Alexandria database", "space_group": "Cmcm", "cell": {"a": 7.771, "b": 4.527, "c": 4.229}, "sites": [["Mo", "4c", 0, 0.1897, 0.25], ["Ni", "8g", 0.1716, 0.6699, 0.25]]}}, "notes_on_the_results": {"notes": ["Another structure of this formula, one from the Materials Project in space group Immm, lies 5 meV per atom above the crystal, which counts as a tie, and has nearly the same volume.", "No lower state came from starting with parallel spins."]}, "run_times": {"relaxation_and_ground_state": ["The learned potential PET-OMat, first guess at the structure, which DFT may not use (6 atoms): 8 s on 4 vCPUs (Intel Xeon).", "r²SCAN single point, 5 runs (6 atoms): from 11 s (120 k-points, spin-polarised) to 26 s (1,400 k-points) on 4 vCPUs (Intel Xeon), summing to 84 s.", "r²SCAN relaxation (6 atoms, 576 k-points, 5 steps): 19 s on 4 vCPUs (Intel Xeon).", "r²SCAN single point with band energies (6 atoms, 600 k-points, bands at 430 k-points): 35 s on 4 vCPUs (Intel Xeon).", "Together these used 9.7 vCPU-minutes."]}}